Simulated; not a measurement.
{"material": "amorphous Sn₆₃Zn₃₂Zr₅ oxide", "family": "amorphous oxide semiconductors", "design": {"base": "Sn", "second": "Zn", "second_percent": 32, "third": "Zr", "third_percent": 5, "fourth": null, "fourth_percent": 0}, "nominal_atomic_percent": {"O": 62.69, "Sn": 23.51, "Zn": 11.94, "Zr": 1.87}, "method": "One cell of this glass, which learned potentials quenched from the melt and DFT then relaxed. One cell's values scatter about the glass's. Springs kept the hot anions from pairing. So fast a quench leaves more disorder than a real glass has, and the composition may really crystallise or unmix. VASP then calculated the cells in r²SCAN+rVV10 at one k-point, without spin. A cell counts as relaxed if no force is over 0.15 eV/Å. A learned potential proposes how the ions follow a strain or a field, and directions in which it slides are pinned. That can leave one cell's modulus a fifth too high. The moduli are Voigt's averages, an upper bound. Neighbours are counted within 1.32 times the cation's usual distance to its three nearest anions, and their means are over the cations. The mean bond length averages each kind of bond's median. The formation energy is from the elements' crystals and molecules, whose runs had their own cutoff and k-meshes, with no correction. The electrons' responses are plain r²SCAN's. The spectrum is of independent electrons on a finer mesh, with the empty bands raised by HSE06's shift. Tauc's line is fitted where α is 30,000 to 200,000 per cm, and no gap is given where it ends well below the cells' lowest transitions. The index is at 633 nm, from ε∞ in a finite field, with that spectrum's dispersion.", "check_against_measurements": {"summary": "Against measurements on dense films and bulk glasses of oxides and oxynitrides, this method's mean error, and its root-mean-square error in a change, were: density 1% low and 5% (45 cases); Young's modulus 18% low and 21% (29 cases); index 1% high and 3% (34 cases); dielectric constant κ 3% low and 37% (76 cases); Tauc gap 13% low and 23% (31 cases, and 1 with no value). Over amorphous materials of all sorts, they were 1% high and 2% for 50 bond lengths, and 1% high and 13% for 53 coordination numbers. No formation energy or thermal conductivity was compared.", "properties": {"density": {"bar": "met", "least_change_taken_as_resolved": "12%"}, "Young's modulus": {"bar": "missed, with an error in a change of 21% (23% among films), against a bar of 11% and 64% for predicting no change", "least_change_taken_as_resolved": "26%"}, "refractive index": {"bar": "missed, with an error in a change of 4.1% among films, against a bar of 3.5% and 19% for predicting no change", "least_change_taken_as_resolved": "7%"}, "dielectric constant κ": {"bar": "missed, with an error in a change of 37% (45% among films), against a bar of 15% and 90% for predicting no change", "least_change_taken_as_resolved": "57%"}, "mean bond length": {"bar": "missed, with an error in a change of 2.7% among films, against a bar of 2% and 22% for predicting no change", "least_change_taken_as_resolved": "4%"}, "mean coordination number": {"bar": "missed, with an error in a change of 13% (15% among films), against a bar of 10% and 69% for predicting no change", "least_change_taken_as_resolved": "17%"}}}, "atoms_in_the_cell": {"O": 62, "Sn": 24, "Zn": 12, "Zr": 1}, "density_g_per_cm3": 6.114, "youngs_modulus_gpa": 94.413, "mean_coordination": 5.351, "mean_bond_length_angstrom": 2.043, "formation_energy_ev_per_atom": -1.732, "bulk_modulus_gpa": 98.733, "shear_modulus_gpa": 35.212, "failures": [], "structure_from_the_learned_potential": {"cubic_cell_side_angstrom": 10.88, "positions_angstrom": {"O": [[3.057, 2.7, 8.237], [0.273, 3.73, 9.946], [7.045, 8.395, 5.018], [5.603, 3.167, 2.197], [0.425, 5.325, 1.777], [7.475, 2.842, 4.688], [3.64, 4.903, 6.335], [10.847, 2.665, 2.4], [4.02, 7.455, 5.592], [5.765, 5.888, 1.334], [9.058, 10.265, 3.727], [5.703, 9.618, 2.511], [9.998, 1.165, 8.16], [5.668, 4.109, 10.362], [9.012, 10.401, 0.961], [9.792, 1.457, 5.263], [3.194, 5.646, 9.034], [4.037, 2.089, 5.354], [1.71, 5.536, 4.687], [8.773, 4.8, 9.685], [6.853, 5.745, 6.448], [3.192, 4.479, 2.829], [7.768, 7.437, 0.825], [8.281, 4.235, 1.17], [4.54, 10.141, 6.272], [1.759, 7.955, 10.576], [10.577, 7.595, 4.771], [7.35, 0.408, 6.432], [5.054, 0.743, 8.544], [1.343, 7.088, 7.203], [7.304, 10.137, 9.726], [5.811, 0.807, 0.488], [7.604, 1.93, 9.291], [5.234, 7.341, 3.439], [3.711, 8.333, 8.348], [9.525, 9.675, 6.86], [1.008, 4.319, 7.223], [7.958, 5.507, 3.457], [5.924, 2.828, 7.24], [1.858, 1.086, 6.296], [8.1, 1.616, 2.426], [10.268, 8.839, 9.7], [10.249, 4.547, 4.726], [3.178, 6.107, 0.743], [1.146, 9.504, 5.944], [0.86, 0.443, 0.75], [2.498, 7.447, 3.143], [0.79, 0.039, 3.597], [1.8, 2.823, 4.499], [9.676, 6.782, 7.262], [3.151, 9.851, 4.034], [2.932, 3.225, 0.157], [9.525, 2.006, 0.123], [8.972, 3.902, 7.37], [1.257, 10.021, 8.356], [6.906, 6.577, 9.17], [5.896, 0.459, 4.303], [5.034, 8.476, 10.796], [3.473, 1.438, 2.585], [3.165, 10.654, 10.548], [0.482, 8.644, 2.049], [5.33, 4.922, 4.383]], "Sn": [[8.15, 5.668, 7.951], [5.11, 9.27, 4.496], [9.455, 2.885, 9.098], [1.182, 8.861, 3.958], [5.123, 10.302, 9.991], [1.48, 6.993, 1.444], [0.005, 0.356, 6.536], [3.602, 6.058, 4.141], [5.444, 1.029, 6.539], [4.325, 4.439, 1.004], [6.749, 6.454, 4.595], [7.236, 5.493, 10.849], [1.213, 9.842, 10.388], [2.457, 3.156, 6.408], [0.19, 5.889, 5.974], [3.336, 6.677, 7.324], [7.809, 0.947, 0.215], [2.5, 0.876, 4.273], [7.456, 3.65, 2.847], [7.921, 0.815, 4.493], [2.09, 4.007, 9.313], [5.971, 7.901, 1.57], [0.883, 4.172, 3.369], [10.842, 8.463, 7.804]], "Zn": [[5.304, 0.687, 2.357], [8.609, 8.837, 10.699], [2.652, 1.366, 0.758], [5.54, 4.297, 6.246], [4.367, 3.085, 3.684], [3.587, 7.343, 10.118], [10.206, 3.813, 0.859], [2.862, 9.756, 7.178], [9.018, 8.788, 4.996], [8.176, 0.137, 8.145], [9.178, 3.249, 5.629], [5.687, 2.63, 9.148]], "Zr": [[10.225, 0.649, 2.179]]}}, "structure_relaxed_by_dft": {"cubic_cell_side_angstrom": 10.861, "positions_angstrom": {"O": [[3.085, 2.73, 8.242], [0.269, 3.727, 9.924], [7.033, 8.386, 5.012], [5.597, 3.141, 2.195], [0.411, 5.316, 1.776], [7.454, 2.843, 4.688], [3.629, 4.923, 6.312], [10.833, 2.649, 2.392], [4.03, 7.461, 5.577], [5.747, 5.875, 1.346], [9.033, 10.235, 3.703], [5.74, 9.611, 2.515], [9.986, 1.185, 8.128], [5.651, 4.081, 10.36], [8.967, 10.37, 0.948], [9.781, 1.453, 5.228], [3.211, 5.662, 9.008], [4.029, 2.09, 5.352], [1.702, 5.529, 4.678], [8.76, 4.812, 9.676], [6.827, 5.764, 6.448], [3.187, 4.449, 2.845], [7.771, 7.408, 0.819], [8.268, 4.227, 1.17], [4.555, 10.121, 6.259], [1.757, 7.933, 10.558], [10.564, 7.579, 4.787], [7.354, 0.401, 6.405], [5.016, 0.73, 8.502], [1.361, 7.061, 7.202], [7.278, 10.094, 9.677], [5.778, 0.778, 0.457], [7.575, 1.935, 9.261], [5.222, 7.329, 3.431], [3.743, 8.378, 8.359], [9.508, 9.668, 6.853], [1.002, 4.298, 7.216], [7.961, 5.509, 3.456], [5.932, 2.826, 7.228], [1.882, 1.067, 6.309], [8.081, 1.616, 2.417], [10.252, 8.815, 9.663], [10.223, 4.537, 4.711], [3.142, 6.056, 0.738], [1.146, 9.48, 5.943], [0.847, 0.436, 0.746], [2.499, 7.43, 3.137], [0.78, 0.032, 3.596], [1.76, 2.804, 4.519], [9.661, 6.776, 7.255], [3.154, 9.835, 4.019], [2.918, 3.214, 0.161], [9.501, 1.989, 0.109], [8.953, 3.921, 7.356], [1.257, 10.026, 8.344], [6.851, 6.558, 9.156], [5.876, 0.482, 4.291], [5.027, 8.452, 10.809], [3.458, 1.443, 2.577], [3.156, 10.616, 10.539], [0.461, 8.618, 2.056], [5.333, 4.915, 4.379]], "Sn": [[8.13, 5.68, 7.944], [5.106, 9.258, 4.488], [9.419, 2.888, 9.077], [1.179, 8.841, 3.954], [5.093, 10.245, 9.931], [1.468, 6.978, 1.441], [0.008, 0.366, 6.514], [3.596, 6.041, 4.148], [5.457, 1.034, 6.509], [4.313, 4.416, 1.023], [6.739, 6.447, 4.588], [7.209, 5.475, 10.832], [1.21, 9.818, 10.364], [2.468, 3.151, 6.408], [0.189, 5.861, 5.976], [3.365, 6.719, 7.32], [7.775, 0.936, 0.186], [2.489, 0.875, 4.258], [7.445, 3.647, 2.847], [7.903, 0.817, 4.464], [2.092, 4.032, 9.312], [5.988, 7.887, 1.584], [0.881, 4.157, 3.363], [10.847, 8.452, 7.767]], "Zn": [[5.284, 0.695, 2.332], [8.596, 8.808, 10.662], [2.636, 1.36, 0.753], [5.528, 4.298, 6.251], [4.384, 3.07, 3.698], [3.598, 7.319, 10.127], [10.192, 3.8, 0.852], [2.866, 9.826, 7.174], [9.0, 8.772, 4.985], [8.19, 0.088, 8.109], [9.16, 3.238, 5.627], [5.617, 2.612, 9.129]], "Zr": [[10.192, 0.637, 2.169]]}}, "run_times": ["melt and quench on the learned potential PET-MAD-S 1.6 (with VASP's single points, to correct its pressure), 6 runs (99 to 102 atoms): 2,998 to 5,113 s each on 16 vCPUs (AMD EPYC, Intel Xeon).", "r²SCAN+rVV10 relaxation in VASP, 6 runs (99 to 102 atoms): 545 to 6,389 s each on 16 vCPUs (AMD EPYC).", "r²SCAN response to a field in VASP, 4 runs (99 to 102 atoms): 1,726 to 5,013 s each on 16 vCPUs (AMD EPYC, Intel Xeon).", "r²SCAN+rVV10 force constants in VASP, 4 runs (99 to 102 atoms): 1,772 to 2,865 s each on 16 vCPUs (AMD EPYC, Intel Xeon).", "r²SCAN+rVV10 elastic constants in VASP, 6 runs (99 to 102 atoms): 2,141 to 3,187 s each on 16 vCPUs (AMD EPYC, Intel Xeon).", "HSE06 levels in VASP, 4 runs (99 to 102 atoms): 230 to 466 s each on 16 vCPUs (AMD EPYC, Intel Xeon).", "r²SCAN optical spectrum in VASP, 4 runs (99 to 102 atoms): 1,142 to 2,657 s each on 16 vCPUs (AMD EPYC, Intel Xeon)."]}